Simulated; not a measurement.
{"formula": "Zn(IO3)2", "space_group": "P2_1", "property": "Bader charges", "method": {"name": "r²SCAN, with Bader's analysis of the density", "program": "our DFT code", "known_error": "In our tests on over 100 crystals, our DFT code's and VASP's mean charges of an element differed by 0.01 e in the median, and by about 0.3 e at most, in perchlorates, where our DFT code's match a calculation with all the electrons."}, "notes": ["A Bader charge is not an oxidation state: in a salt it's usually smaller, and in an alloy it also counts how the atoms share the space.", "Our own script averages the atoms' charges, and gives any maximum of the density on a bond between two like atoms of a non-metal or metalloid to those atoms.", "The values leave out spin–orbit coupling.", "The remaining notes are on the crystal's structure and ground state.", "The gap in r²SCAN is typically 20 to 30% too narrow, by our tests."], "values": {"mean_charges_e": {"Zn": 1.46, "I": 2.72, "O": -1.15}, "mean_basin_volumes_Å3": {"Zn": 8.8, "I": 16.5, "O": 15.3}}, "structure": {"cell": {"a": 5.493, "b": 5.176, "c": 9.42, "beta": 90.47}, "sites": [["Zn", "2a", 0.2312, 0, 0.2449], ["I", "2a", 0.2629, 0.433, 0.5669], ["I", "2a", 0.2698, 0.9139, 0.8995], ["O", "2a", 0.0129, 0.769, 0.3751], ["O", "2a", 0.0929, 0.7167, 0.776], ["O", "2a", 0.1507, 0.7902, 0.066], ["O", "2a", 0.338, 0.2219, 0.419], ["O", "2a", 0.4465, 0.2318, 0.1036], ["O", "2a", 0.4704, 0.2828, 0.6948]], "relaxed_in": "r²SCAN", "starting_structure": "a calculated one from the Materials Project"}, "ground_state": {"method": "r²SCAN", "program": "our DFT code", "energy_above_hull_meV_per_atom": 0, "magnetic_order": "none"}, "run_times": {"this_property": ["Our DFT code, r²SCAN single point with Bader charges (18 atoms, 150 k-points): 16 s on 16 vCPUs (AMD EPYC)."]}}